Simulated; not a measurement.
{"formula": "Ca2YPaSb4", "space_group": "P2/m", "property": "effective masses", "method": {"name": "r²SCAN+rVV10 without spin–orbit coupling or phonons, as the bare bands' conductivity masses, averaged over each edge's carriers at 300 K", "program": "The DFT code and BoltzTraP2 26.3.1", "known_error": "We have no test on f bands, whose masses depend strongly on the functional."}, "notes": ["A carrier's mass is the harmonic mean over directions.", "The distance to the next band is the least at one k-point, among the states within 0.1 eV of the edge.", "In reality an actinide's 5f bands are much changed by spin–orbit coupling and by correlation, which are left out, so the figures for any edge that is made of them are only a rough guide.", "The remaining notes are on the crystal's structure and ground state.", "Few compounds of Pa have been made, so a missing competing phase is likelier than usual.", "The ground state's two gaps alone don't show whether spin–orbit coupling has inverted the bands.", "With spin–orbit coupling a gap in r²SCAN+rVV10 is usually too narrow, unless the bands are inverted, so it needn't be nearer the real one than the gap without."], "caution": "Some of these results are doubtful; see the notes after them.", "structure": {"cell": {"a": 7.629, "b": 4.454, "c": 7.7, "beta": 109.33}, "sites": [["Ca", "1a", 0, 0, 0], ["Ca", "1e", 0.5, 0.5, 0], ["Y", "1f", 0, 0.5, 0.5], ["Pa", "1g", 0.5, 0, 0.5], ["Sb", "2m", 0.2516, 0, 0.7367], ["Sb", "2n", 0.2594, 0.5, 0.2645]], "relaxed_in": "r²SCAN+rVV10", "starting_structure": "a calculated one from the Alexandria database"}, "values": {"electron_mass_mₑ": 0.48, "electron_masses_by_direction_mₑ": {"at 3° from [101]": 0.34, "along b": 0.37, "at 4° from [10−1]": 1.8}, "electron_density_of_states_mass_mₑ": 0.61, "effective_density_of_conduction_states_at_300_K_per_cm3": 1.2e+19, "conduction_bottom_at": "Γ", "distance_to_the_next_conduction_band_eV": 0.02, "hole_mass_mₑ": 0.6, "hole_masses_by_direction_mₑ": {"along b": 0.43, "along [101]": 0.46, "along [10−1]": 2.1}, "hole_density_of_states_mass_mₑ": 0.94, "effective_density_of_valence_states_at_300_K_per_cm3": 2.3e+19, "valence_top_at": "Γ", "distance_to_the_next_valence_band_eV": 0.0}, "ground_state": {"method": "r²SCAN+rVV10", "program": "dft", "energy_above_hull_meV_per_atom": 7, "magnetic_order": "none"}, "notes_on_the_results": {"notes": ["Spin–orbit coupling may invert these bands, which would make these masses false.", "The remaining notes are on the crystal's structure and ground state.", "In r²SCAN+rVV10, a gap as narrow as this crystal's is often half the real one, or less."]}, "run_times": {"this_property": ["r²SCAN+rVV10 single point with band energies, 5 runs (8 atoms, 96 k-points): from 15 s (bands at 72 k-points) to 22 s (bands at 320 k-points) on 16 vCPUs (Intel Xeon), summing to 85 s.", "r²SCAN+rVV10 single point with band energies (8 atoms, 96 k-points, bands at 12 k-points): 18 s on 4 vCPUs (Intel Xeon).", "BoltzTraP2, band interpolation and Boltzmann transport (8 atoms, 8 bands, 598 irreducible k-points): 34 s on 4 vCPUs (AMD EPYC).", "Together these used 26 vCPU-minutes."]}}